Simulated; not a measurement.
{"formula": "C8H22MnSi2", "space_group": "P-1", "property": "orbital make-up of the electronic states", "method": {"name": "r²SCAN+rVV10, with Löwdin's projections of the states", "program": "our DFT code", "known_error": "In our tests on 61 crystals, our DFT code and VASP agreed within 0.05 eV on a centre and 1 point on a share nine times in ten, but another choice of orbitals often changes a share by 10 to 60% of itself, and typically moves a centre by 0.1 eV, or by 0.3 for an early metal's d and 0.7 for a metal's p."}, "notes": ["Our DFT code projects the states on free atoms' orbitals, made orthogonal by Löwdin's method, and our own script averages over energy, so counts and shares are approximate.", "A shell's centre is the mean energy of the middle 80% of its filled states, over all its element's atoms, and its marks are the means around their 10% and 90% points. Its count includes its share of the bonds, so a formally empty shell has one too.", "Energies are from the valence-band top, and states are counted down to −12 eV, or −17 for Si 3p and C 2p. A shell may have gaps between its marks, so its centre is a mean and needn't be a level. Weight in a distant band can pull a mark far out, and the centre too.", "The shares of the highest filled and the lowest empty state are means over any states that are degenerate with them. Those within 0.3 eV can differ, since a flatter band nearby can outweigh that state.", "The rest of the states lies in shells that aren't named, such as most elements' outer s, or in no orbital, as between the atoms. Most metals' empty p shells aren't projected on, so their neighbours' counts and shares take in part of that weight.", "The remaining notes are on the crystal's structure and ground state.", "Without a U, the gap in r²SCAN+rVV10 of a compound with moments on an open d shell can be several times too narrow.", "r²SCAN+rVV10 can choose the wrong magnetic order, or give one to a crystal that really has none."], "structure": {"cell": {"a": 5.555, "b": 10.14, "c": 10.914, "alpha": 106.69, "beta": 101.99, "gamma": 91.19}, "sites": [["Mn", "2i", 0.2487, 0.4788, 0.4992], ["Si", "2i", 0.0421, 0.2132, 0.2344], ["Si", "2i", 0.4356, 0.3197, 0.724], ["C", "2i", 0.0622, 0.6595, 0.6272], ["C", "2i", 0.1911, 0.2965, 0.1327], ["C", "2i", 0.2324, 0.1555, 0.6365], ["C", "2i", 0.231, 0.9032, 0.8784], ["C", "2i", 0.268, 0.101, 0.2984], ["C", "2i", 0.262, 0.442, 0.8302], ["C", "2i", 0.297, 0.7214, 0.1607], ["C", "2i", 0.4508, 0.6048, 0.3946], ["H", "2i", 0.0674, 0.1691, 0.5683], ["H", "2i", 0.0838, 0.3753, 0.1027], ["H", "2i", 0.0833, 0.4574, 0.7745], ["H", "2i", 0.1278, 0.7295, 0.578], ["H", "2i", 0.1712, 0.1156, 0.709], ["H", "2i", 0.1796, 0.97, 0.9655], ["H", "2i", 0.2314, 0.6292, 0.6834], ["H", "2i", 0.1944, 0.05, 0.36], ["H", "2i", 0.2096, 0.2178, 0.0433], ["H", "2i", 0.2277, 0.3992, 0.9068], ["H", "2i", 0.1925, 0.6262, 0.0946], ["H", "2i", 0.1698, 0.7843, 0.2116], ["H", "2i", 0.3069, 0.9694, 0.8299], ["H", "2i", 0.3326, 0.076, 0.5818], ["H", "2i", 0.3077, 0.0205, 0.2159], ["H", "2i", 0.286, 0.54, 0.3272], ["H", "2i", 0.3803, 0.8447, 0.9119], ["H", "2i", 0.3758, 0.344, 0.1855], ["H", "2i", 0.3647, 0.543, 0.879], ["H", "2i", 0.3799, 0.6956, 0.4552], ["H", "2i", 0.3624, 0.7771, 0.1], ["H", "2i", 0.4434, 0.1587, 0.3552]], "relaxed_in": "r²SCAN+rVV10", "starting_structure": "a measured one from the Crystallography Open Database"}, "values": {"filled_shells": {"Mn 3d": {"electrons_per_atom": 5.3, "centre_eV": -1.93, "lower_mark_eV": -3.7, "upper_mark_eV": -0.3}, "Si 3p": {"electrons_per_atom": 1.9, "centre_eV": null, "lower_mark_eV": null, "upper_mark_eV": -2.1}, "C 2p": {"electrons_per_atom": 3.7, "centre_eV": -4.35, "lower_mark_eV": -6.3, "upper_mark_eV": -2.0}, "H 1s": {"electrons_per_atom": 0.6, "centre_eV": -4.99, "lower_mark_eV": -6.2, "upper_mark_eV": -3.1}}, "shares_within_0.3_eV_of_the_valence_band_top_percent": {"Mn 3d": 43, "C 2p": 42, "H 1s": 3, "Si 3p": 2, "the rest": 10}, "shares_within_0.3_eV_of_the_conduction_band_bottom_percent": {"Mn 3d": 80, "C 2p": 5, "H 1s": 4, "Si 3p": 2, "the rest": 9}, "shares_of_the_highest_filled_state_percent": {"C 2p": 44, "Mn 3d": 44, "H 1s": 2, "Si 3p": 2, "the rest": 9}, "shares_of_the_lowest_empty_state_percent": {"Mn 3d": 71, "H 1s": 9, "C 2p": 7, "Si 3p": 3, "the rest": 11}}, "ground_state": {"method": "r²SCAN+rVV10", "program": "our DFT code", "energy_above_hull_meV_per_atom": 85, "magnetic_order": "antiferromagnetic"}, "notes_on_the_results": {"notes": ["Part of Si 3p lies far down, among the s bands, which pull its lower mark down to −12.6 eV, and can pull its centre too, which comes out at −5.22 eV, so neither is given as a value.", "The remaining notes are on the crystal's structure and ground state.", "Its volume ends 8% smaller than in the measured structure from which it began. The calculation leaves out thermal and zero-point expansion."]}, "run_times": {"this_property": ["Our DFT code, r²SCAN+rVV10 single point with density of states (66 atoms, 45 k-points, 360-point k-mesh for the density of states, spin-polarised): 12 min on 16 vCPUs (AMD EPYC)."]}}